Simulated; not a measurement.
{"formula": "La5Cu19P12", "space_group": "P-62m", "property": "relaxed structure and formation energy", "method": {"name": "r²SCAN", "program": "dft", "known_error": "On compounds other than oxides and halides in our tests, it missed measured formation enthalpies by 0.06 eV per atom and volumes by 1.6% on average. Its competing phases and elements may have used any of our builds. Put on one zero, their energies agreed within 0.13 meV per atom in nine of ten, but about one magnetic run in fifty ended in another state."}, "notes": ["A learned potential took the relaxation's first steps, and DFT finished it. No distortion of lower symmetry was looked for, except any that an order of spins or orbitals brings, so the crystal may be unstable against one.", "The hull is built from a list of measured and predicted phases of these elements, in the same method. Most of those were relaxed by a learned potential and then loosely by DFT, which in a few left the potential's cell as it was.", "In our tests the cohesive energies of 22 transition metals missed by 0.4 eV per atom on average, and a compound carries its elements' errors in proportion.", "The states at the Fermi level are averaged over about 0.1 eV.", "A label such as La1 counts that element's sites, in the structure's order.", "The formation energy is relative to double hcp La, fcc Cu and black P (measured enthalpies usually start from red P or else from white P, which lies higher).", "A real form can lie above another if it is made at high pressure or temperature. DFT can also misrank two forms, as r²SCAN puts rutile above anatase, and hcp Co above bcc."], "values": {"formation_energy_eV_per_atom": -0.608, "energy_above_hull_meV_per_atom": 9, "cohesive_energy_eV_per_atom": 4.34, "band_gap_eV": 0.0, "states_at_fermi_level_per_eV_per_atom": 0.25, "unenhanced_sommerfeld_coefficient_mJ_per_K2_per_mol_of_atoms": 0.6, "density_g_per_cm3": 6.79, "volume_Å3_per_atom": 15.44, "magnetic_order": "none", "dimensions_of_bonding": 3, "is_polar": false, "nearest_neighbours_Å": {"Cu–P": 2.24, "La–P": 2.99}, "neighbours": {"La1": "6 P at 2.99 Å and 9 Cu (3 at 3.18 and 6 at 3.24 Å) [LaP₆ trigonal prism; 3 more P at 4.02 Å]", "La2": "6 P (2 at 3.00 and 4 at 3.09 Å), 10 Cu at 3.17 to 3.24 Å and 2 La at 3.98 Å [LaP₆ trigonal prism; 2 more P at 3.74 Å]", "Cu1": "3 P at 2.24 Å and 6 La at 3.17 Å [CuP₃ trigonal plane]", "Cu2": "5 P (1 at 2.27 and 4 at 2.85 Å) and 8 Cu (2 at 2.71, 4 at 2.84 and 2 at 2.85 Å)", "Cu3": "4 P (2 at 2.31 and 2 at 2.45 Å), 6 Cu (4 at 2.72 and 2 at 2.85 Å) and 2 La at 3.24 Å [CuP₄ tetrahedron]", "Cu4 and Cu5": "4 P at 2.34 to 2.62 Å, 5 Cu at 2.57 to 2.97 Å and 3 La at 3.18 to 3.24 Å [CuP₄ tetrahedron, uneven bonds, angles 105 to 116°]", "P1": "7 Cu (1 at 2.27, 4 at 2.47 and 2 at 2.62 Å) and 2 La at 3.00 Å", "P2": "5 Cu (1 at 2.24, 2 at 2.38 and 2 at 2.45 Å) and 4 La at 3.09 Å", "P3": "7 Cu (5 at 2.31 to 2.44 and 2 at 2.85 Å) and 2 La at 2.99 Å"}, "lowest_mixture_of_other_formulas": [{"formula": "LaCu5P3", "space_group": "Cmcm", "share_of_atoms": 0.5, "formation_energy_eV_per_atom": -0.516, "structure_is_from": "Alexandria"}, {"formula": "LaCu4P2", "space_group": "Pnnm", "share_of_atoms": 0.292, "formation_energy_eV_per_atom": -0.604, "structure_is_from": "the Materials Project"}, {"formula": "LaCu2P2", "space_group": "I4/mmm", "share_of_atoms": 0.208, "formation_energy_eV_per_atom": -0.835, "structure_is_from": "Alexandria"}], "energy_above_that_mixture_meV_per_atom": 0}, "structure": {"cell": {"a": 12.702, "c": 3.977}, "sites": [["La", "2c", "1/3", "2/3", 0], ["La", "3g", 0.1943, 0, 0.5], ["Cu", "1a", 0, 0, 0], ["Cu", "3f", 0.5499, 0, 0], ["Cu", "3g", 0.7107, 0, 0.5], ["Cu", "6j", 0.1686, 0.7903, 0], ["Cu", "6k", 0.1166, 0.4852, 0.5], ["P", "3f", 0.371, 0, 0], ["P", "3f", 0.8237, 0, 0], ["P", "6k", 0.1734, 0.6953, 0.5]], "relaxed_in": "r²SCAN", "before_relaxation": {"source": "a calculated one from the Materials Project", "space_group": "P-62m", "cell": {"a": 12.728, "c": 3.979}, "sites": [["La", "2c", "1/3", "2/3", 0], ["La", "3g", 0.1925, 0, 0.5], ["Cu", "1a", 0, 0, 0], ["Cu", "3f", 0.5496, 0, 0], ["Cu", "3g", 0.7114, 0, 0.5], ["Cu", "6j", 0.1718, 0.7929, 0], ["Cu", "6k", 0.1177, 0.4833, 0.5], ["P", "3f", 0.3691, 0, 0], ["P", "3f", 0.8232, 0, 0], ["P", "6k", 0.1726, 0.693, 0.5]]}}, "notes_on_the_results": {"notes": ["Through its 6 P, La1 shares faces with 2 La, edges with 12 Cu, and corners with 18 Cu. Through its 6 P, La2 shares faces with 2 La, edges with 2 La and 10 Cu, and corners with 4 La (La–P–La 142°) and 14 Cu. Through its 3 to 5 P, each Cu shares edges with 2 to 6 La and 0 to 10 Cu, and corners with 0 to 8 La and 8 to 14 Cu (Cu–P–Cu 102 to 147°).", "The crystal lies 9 meV per atom above another structure of this formula, one built by analogy with a form of Ce₅Cu₁₉P₁₂, in space group Cm. That structure has a formation energy of −0.617 eV per atom and 15.6 Å³ per atom, and is listed with 36 atoms in its primitive cell. On its own mesh of k-points, that structure's gap is zero in r²SCAN.", "The relaxed crystal is itself among the listed phases, one from the Materials Project, and the Materials Project or the COD lists a sample in its space group.", "No lower state came from starting with parallel spins."]}, "run_times": {"relaxation_and_ground_state": ["The learned potential PET-MAD, first guess at the structure, which DFT may not use (36 atoms): 12 s on 4 vCPUs (AMD EPYC).", "r²SCAN single point (36 atoms, 24 k-points, spin-polarised): 52 s on 4 vCPUs (AMD EPYC).", "r²SCAN single point, 4 runs (36 atoms): from 16 s (81 k-points, light settings) to 37 s (208 k-points) on 16 vCPUs (AMD EPYC), summing to 1.9 min.", "r²SCAN relaxation (36 atoms, 90 k-points, 5 steps): 48 s on 16 vCPUs (AMD EPYC).", "r²SCAN single point with band energies (36 atoms, 90 k-points, bands at 76 k-points): 67 s on 16 vCPUs (AMD EPYC).", "Together these used 65 vCPU-minutes."]}}